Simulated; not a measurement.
{"formula": "PaNBr", "space_group": "R-3m", "property": "orbital make-up of the electronic states", "method": {"name": "r²SCAN+rVV10, with Löwdin's projections of the states", "program": "our DFT code", "known_error": "In our tests on 61 crystals, our DFT code and VASP agreed within 0.05 eV on a centre and 1 point on a share nine times in ten, but another choice of orbitals often changes a share by 10 to 60% of itself, and typically moves a centre by 0.1 eV, or by 0.3 for an early metal's d and 0.7 for a metal's p."}, "notes": ["Our DFT code projects the states on free atoms' orbitals, made orthogonal by Löwdin's method, and our own script averages over energy, so counts and shares are approximate.", "A shell's centre is the mean energy of the middle 80% of its filled states, over all its element's atoms, and its marks are the means around their 10% and 90% points. Its count includes its share of the bonds, so a formally empty shell has one too.", "What a shell has below the lowest energy that is counted, as in the 2s bands of N, O and F, is left out, so its count can be short.", "Energies are from the valence-band top, and states are counted down to −12 eV. A shell may have gaps between its marks, so its centre is a mean and needn't be a level. Weight in a distant band can pull a mark far out, and the centre too.", "In reality the 5f states of Pa are much changed by spin–orbit coupling and by correlation, which are left out, so their figures are only a rough guide.", "The shares of the highest filled and the lowest empty state are means over any states that are degenerate with them. Those within 0.3 eV can differ, since a flatter band nearby can outweigh that state.", "The rest of the states lies in shells that aren't named, such as most elements' outer s, or in no orbital, as between the atoms. Most metals' empty p shells aren't projected on, so their neighbours' counts and shares take in part of that weight.", "The d shell of Pa is wide enough to take in part of the neighbours' states, so its weight in the filled states can be too high.", "These states are calculated without spin–orbit coupling, which would split Br 4p.", "The remaining notes are on the crystal's structure and ground state.", "Few compounds of Pa have been made, so a missing competing phase is likelier than usual.", "Where empty 5f levels set the gap, that in r²SCAN+rVV10 can be far narrower than a hybrid functional's, and we haven't tested it against measurement."], "structure": {"cell": {"a": 3.902, "c": 29.926}, "sites": [["Pa", "6c", 0, 0, 0.2121], ["N", "6c", 0, 0, 0.1383], ["Br", "6c", 0, 0, 0.3857]], "relaxed_in": "r²SCAN+rVV10", "starting_structure": "a calculated one from the Alexandria database"}, "values": {"filled_shells": {"Pa 6d": {"electrons_per_atom": 1.9, "centre_eV": -4.67, "lower_mark_eV": -6.0, "upper_mark_eV": -1.4}, "Pa 5f": {"electrons_per_atom": 1.6, "centre_eV": -2.21, "lower_mark_eV": -4.8, "upper_mark_eV": 0.0}, "N 2p": {"electrons_per_atom": 3.7, "centre_eV": -4.26, "lower_mark_eV": -5.7, "upper_mark_eV": -3.1}, "Br 4p": {"electrons_per_atom": 5.2, "centre_eV": -4.64, "lower_mark_eV": -5.9, "upper_mark_eV": -3.5}}, "shares_within_0.3_eV_of_the_valence_band_top_percent": {"Pa 5f": 69, "Pa 6d": 22, "N 2p": 3, "Br 4p": 2, "the rest": 3}, "shares_within_0.3_eV_of_the_conduction_band_bottom_percent": {"Pa 5f": 90, "Pa 6d": 7, "Br 4p": 2, "N 2p": 1, "the rest": 1}, "shares_of_the_highest_filled_state_percent": {"Pa 5f": 75, "Pa 6d": 17, "N 2p": 3, "Br 4p": 2, "the rest": 3}, "shares_of_the_lowest_empty_state_percent": {"Pa 5f": 79, "Pa 6d": 15, "Br 4p": 2, "N 2p": 1, "the rest": 2}}, "ground_state": {"method": "r²SCAN+rVV10", "program": "our DFT code", "energy_above_hull_meV_per_atom": 0, "magnetic_order": "none"}, "run_times": {"this_property": ["Our DFT code, r²SCAN+rVV10 single point with density of states (6 atoms, 9×9×9 k-mesh, 17×17×17 k-mesh for the density of states): 13 s on 16 vCPUs (AMD EPYC)."]}}